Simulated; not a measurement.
{"formula": "W0.5Nb0.5", "space_group": "Im-3m", "property": "random alloy", "of": {"alloy": "W1-xNbx", "x": 0.5}, "method": {"name": "r²SCAN on a special quasirandom cell of 60 atoms, at 0 K and without the entropy of mixing", "program": "The DFT code, and icet 4.0 for the arrangement", "known_error": "In our tests on six alloys of two metals, the mixing energy missed the measured or fitted one by 17 meV per atom on average, and by 48 in Cu–Au."}, "notes": ["Neither end member was found to have moments, and the cell was calculated without spin.", "The distances are means over each shared site's 8 nearest atoms.", "The formation energy is relative to bcc W and bcc Nb."], "caution": "Some of these results are doubtful; see the notes after them.", "structure": {"cell": {"a": 3.226}, "sites": [[{"W": 0.5, "Nb": 0.5}, "2a", 0, 0, 0]], "relaxed_in": "r²SCAN", "starting_structure": "one between the relaxed W and Nb, both begun in the structure of W, which is a measured one from the Crystallography Open Database"}, "values": {"mixing_energy_meV_per_atom": -39.7, "interaction_parameter_eV_per_shared_site": -0.159, "formation_energy_eV_per_atom": -0.04, "density_g_per_cm3": 13.68, "volume_Å3_per_atom": 16.79, "volume_above_vegards_law_percent": -0.9, "mean_nearest_neighbour_distances_Å": {"W–W": 2.77, "W–Nb": 2.8, "Nb–Nb": 2.82}}, "ground_state": {"method": "r²SCAN", "program": "dft", "energy_above_hull_meV_per_atom": 18}, "notes_on_the_results": {"notes": ["Among measured and predicted phases the hull is of NbW (Fd-3m), and lies 58 meV per atom below the end members in this structure, from which the mixing energy is taken.", "The mixing energy takes the end members on their usual meshes, and would be −40.7 meV per atom with them on the cell's own k-points. In our tests on small cells of metals, the k-points left errors of up to 4 meV per atom in the mixing energy.", "The structure is the supercell's average, in W's symmetry, and the atoms lie up to 0.06 Å from its sites. A learned potential took the relaxation's first steps, and DFT finished it.", "The crystal lies 18 meV per atom above another structure of this formula, one from OQMD in space group Fd-3m. That structure has a formation energy of −0.058 eV per atom and 16.8 Å³ per atom, and is listed with 4 atoms in its primitive cell. On its own mesh of k-points, that structure's gap is zero in r²SCAN."]}, "run_times": {"this_property": ["r²SCAN single point, 12 runs: from 1 s (1 atom, 9×9×9 k-mesh, spin-polarised) to 19 s (1 atom, 6,000 k-points) on 4 vCPUs, summing to 60 s.", "r²SCAN single point (60 atoms, 100 k-points): 10 min on 16 vCPUs (AMD EPYC).", "r²SCAN relaxation, 4 runs (1 atom): from 4 s (18×18×18 k-mesh, 4 steps) to 20 s (24×24×24 k-mesh, 4 steps) on 4 vCPUs, summing to 36 s.", "r²SCAN relaxation (60 atoms, 48 k-points, 5 steps): 34 min on 16 vCPUs (Intel Xeon).", "r²SCAN single point with band energies, 2 runs (1 atom, 14×14×14 k-mesh): 2 s (bands at 413 k-points) and 3 s (bands at 376 k-points) on 4 vCPUs.", "r²SCAN single point with density of states (1 atom, 21×21×21 k-mesh): 2 s on 4 vCPUs (Intel Xeon 6975P-C).", "r²SCAN+SOC single point with density of states (1 atom, 21×21×21 k-mesh): 7 s on 4 vCPUs (AMD EPYC 9R45).", "The learned potential PET-MAD, first guess at the structure, which DFT may not use (1 atom): 11 s on 4 vCPUs (AMD EPYC).", "The learned potential PET-MAD, relaxations of the shaken end members, with the choice of their supercell (60 atoms): 55 s on 4 vCPUs (AMD EPYC).", "icet and the learned potential PET-MAD, search for a special quasirandom structure, and its relaxation to start DFT from (60 atoms): 24 s on 4 vCPUs (AMD EPYC).", "Together these used 12 vCPU-hours.", "Of these, the runs added for a random alloy's supercell used 12 vCPU-hours.", "Its runs, timed or not, include those on its pure end members."]}}